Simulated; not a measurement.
{"formula": "SrTeSe2", "space_group": "Pm", "property": "Bader charges", "method": {"name": "r²SCAN+rVV10, with Bader's analysis of the density", "program": "our DFT code", "known_error": "In our tests on over 100 crystals, our DFT code's and VASP's mean charges of an element differed by 0.01 e in the median, and by about 0.3 e at most, in perchlorates, where our DFT code's match a calculation with all the electrons."}, "notes": ["Sites are numbered by element in the order of the structure's list, and are given only where an element's atoms differ by 0.05 e or more.", "A Bader charge is not an oxidation state: in a salt it's usually smaller, and in an alloy it also counts how the atoms share the space.", "Our own script averages the atoms' charges, and gives any maximum of the density on a bond between two like atoms of a non-metal or metalloid to those atoms.", "The values leave out spin–orbit coupling.", "The remaining notes are on the crystal's structure and ground state.", "Without spin–orbit coupling, a narrow gap in r²SCAN+rVV10 of a compound of Sb, Te, Hg or Tl can be too wide as well as too narrow."], "caution": "The crystal's structure or ground state is in some doubt; see the notes after the results.", "structure": {"cell": {"a": 4.335, "b": 7.756, "c": 7.356, "beta": 95.55}, "sites": [["Sr", "1a", 0, 0, 0], ["Sr", "1b", 0.0486, 0.5, 0.321], ["Te", "1a", 0.4079, 0, 0.6142], ["Te", "1b", 0.3525, 0.5, 0.9188], ["Se", "2c", 0.0202, 0.2508, 0.6583], ["Se", "2c", 0.5306, 0.2515, 0.1631]], "relaxed_in": "r²SCAN+rVV10", "starting_structure": "a calculated one from the Alexandria database"}, "values": {"mean_charges_e": {"Sr": 1.51, "Te": 0.28, "Se": -0.9}, "charges_of_unlike_sites_e": {"Te1": 0.26, "Te2": 0.31, "Se1": -0.74, "Se2": -1.06}, "mean_basin_volumes_Å3": {"Sr": 19.9, "Te": 33.1, "Se": 35.0}}, "ground_state": {"method": "r²SCAN+rVV10", "program": "our DFT code", "energy_above_hull_meV_per_atom": 62, "magnetic_order": "none"}, "notes_on_the_results": {"notes": ["The remaining notes are on the crystal's structure and ground state.", "The crystal's relaxation moved far from the starting structure.", "The crystal's relaxation began in space group P1 with 8 atoms in the primitive cell, and ended within 0.03 Å of the higher symmetry of space group Pm."]}, "run_times": {"this_property": ["Our DFT code, r²SCAN+rVV10 single point with Bader charges (8 atoms, 168 k-points): 23 s on 16 vCPUs (Intel Xeon)."]}}